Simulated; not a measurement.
{"series": "decomposition of an adsorbed fragment, as the face changes (reaction: NH₂* → NH* + H*; crystal: InN; cover of the other sites: none; other atom's group: H; at two bonded surface atoms (In–NH₂ and N–H))", "what_changes": "the face", "about": "These values are gathered from the members' own records, and the series may have further members that aren't given here. A pair of members is compared in the methods that have both. The methods disagree on it if two put it in opposite orders, each by more than any stated margin, and it's otherwise too close to tell if one is within that margin. Signs are counted likewise. A percentage is null where the mean size is within the margin. Agreement between methods doesn't show that they're right.", "quantities": [{"quantity": "the barrier from the lowest earlier minimum on the surface to the saddle, in eV", "methods_and_checks": ["Plane-wave PAW DFT on slabs in the DFT code, with no zero-point terms. A learned potential proposed the structures, r²SCAN+rVV10 converged them, and any other method is a single point on those. This sort of step missed our check against measurements. Against a barrier that we estimated from the measured lifetime of SiH₃ on Si(001) and an assumed prefactor, with zero-point terms added and the lowest of our mechanisms, r²SCAN+rVV10 was 0.34 eV too low (36% of its size). On the same structures the error was 0.34 eV (37%) in HSE06-D3(BJ), 0.53 eV (56%) in rev-vdW-DF2, 0.40 eV (43%) in RPBE. RPBE has no dispersion term, so can put a state that dispersion binds, as it does a large adsorbed molecule, far too high. The methods' agreement is therefore also counted without it."], "members": [{"member": "(10-10)", "note": "Its own record lists a doubt.", "r²SCAN+rVV10": 1.39, "HSE06-D3(BJ)": 1.44, "rev-vdW-DF2": 1.33, "RPBE": 1.44}, {"member": "(11-20)", "note": "Its own record lists a doubt.", "r²SCAN+rVV10": 1.01, "HSE06-D3(BJ)": 1.11, "rev-vdW-DF2": 0.96, "RPBE": 1.12}], "agreement": {"margin": 0.03, "all methods but RPBE": {"on_each_member's_sign": {"agree": 2, "disagree": 0}, "on_each_pair's_order": {"agree": 1, "disagree": 0}}, "all methods": {"on_each_member's_sign": {"agree": 2, "disagree": 0}, "on_each_pair's_order": {"agree": 1, "disagree": 0}}, "HSE06-D3(BJ) against r²SCAN+rVV10": {"on_each_member's_sign": {"agree": 2, "disagree": 0}, "on_each_pair's_order": {"agree": 1, "disagree": 0}, "mean_difference": 0.075, "mean_absolute_difference_as_percent_of_the_mean_size": 6.3, "mean_absolute_difference_in_changes_between_members_as_percent_of_their_mean_size": 13.2}, "rev-vdW-DF2 against r²SCAN+rVV10": {"on_each_member's_sign": {"agree": 2, "disagree": 0}, "on_each_pair's_order": {"agree": 1, "disagree": 0}, "mean_difference": -0.055, "mean_absolute_difference_as_percent_of_the_mean_size": 4.6, "mean_absolute_difference_in_changes_between_members_as_percent_of_their_mean_size": 2.6}, "RPBE against r²SCAN+rVV10": {"on_each_member's_sign": {"agree": 2, "disagree": 0}, "on_each_pair's_order": {"agree": 1, "disagree": 0}, "mean_difference": 0.08, "mean_absolute_difference_as_percent_of_the_mean_size": 6.7, "mean_absolute_difference_in_changes_between_members_as_percent_of_their_mean_size": 15.8}}}, {"quantity": "the largest rise on the whole way from the reactants to the products, any desorption included, in eV", "methods_and_checks": ["Plane-wave PAW DFT on slabs in the DFT code, with no zero-point terms. A learned potential proposed the structures, r²SCAN+rVV10 converged them, and any other method is a single point on those. This sort of step missed our check against measurements. Against a barrier that we estimated from the measured lifetime of SiH₃ on Si(001) and an assumed prefactor, with zero-point terms added and the lowest of our mechanisms, r²SCAN+rVV10 was 0.34 eV too low (36% of its size). On the same structures the error was 0.34 eV (37%) in HSE06-D3(BJ), 0.53 eV (56%) in rev-vdW-DF2, 0.40 eV (43%) in RPBE. RPBE has no dispersion term, so can put a state that dispersion binds, as it does a large adsorbed molecule, far too high. The methods' agreement is therefore also counted without it."], "members": [{"member": "(10-10)", "note": "Its own record lists a doubt.", "r²SCAN+rVV10": 1.39, "HSE06-D3(BJ)": 1.44, "rev-vdW-DF2": 1.33, "RPBE": 1.44}, {"member": "(11-20)", "note": "Its own record lists a doubt.", "r²SCAN+rVV10": 1.01, "HSE06-D3(BJ)": 1.11, "rev-vdW-DF2": 0.96, "RPBE": 1.12}], "agreement": {"margin": 0.03, "all methods but RPBE": {"on_each_member's_sign": {"agree": 2, "disagree": 0}, "on_each_pair's_order": {"agree": 1, "disagree": 0}}, "all methods": {"on_each_member's_sign": {"agree": 2, "disagree": 0}, "on_each_pair's_order": {"agree": 1, "disagree": 0}}, "HSE06-D3(BJ) against r²SCAN+rVV10": {"on_each_member's_sign": {"agree": 2, "disagree": 0}, "on_each_pair's_order": {"agree": 1, "disagree": 0}, "mean_difference": 0.075, "mean_absolute_difference_as_percent_of_the_mean_size": 6.3, "mean_absolute_difference_in_changes_between_members_as_percent_of_their_mean_size": 13.2}, "rev-vdW-DF2 against r²SCAN+rVV10": {"on_each_member's_sign": {"agree": 2, "disagree": 0}, "on_each_pair's_order": {"agree": 1, "disagree": 0}, "mean_difference": -0.055, "mean_absolute_difference_as_percent_of_the_mean_size": 4.6, "mean_absolute_difference_in_changes_between_members_as_percent_of_their_mean_size": 2.6}, "RPBE against r²SCAN+rVV10": {"on_each_member's_sign": {"agree": 2, "disagree": 0}, "on_each_pair's_order": {"agree": 1, "disagree": 0}, "mean_difference": 0.08, "mean_absolute_difference_as_percent_of_the_mean_size": 6.7, "mean_absolute_difference_in_changes_between_members_as_percent_of_their_mean_size": 15.8}}}, {"quantity": "the reaction energy, in eV", "methods_and_checks": ["Plane-wave PAW DFT on slabs in the DFT code, with no zero-point terms. A learned potential proposed the structures, r²SCAN+rVV10 converged them, and any other method is a single point on those. This sort of step missed our check against measurements. Against a barrier that we estimated from the measured lifetime of SiH₃ on Si(001) and an assumed prefactor, with zero-point terms added and the lowest of our mechanisms, r²SCAN+rVV10 was 0.34 eV too low (36% of its size). On the same structures the error was 0.34 eV (37%) in HSE06-D3(BJ), 0.53 eV (56%) in rev-vdW-DF2, 0.40 eV (43%) in RPBE. RPBE has no dispersion term, so can put a state that dispersion binds, as it does a large adsorbed molecule, far too high. The methods' agreement is therefore also counted without it."], "members": [{"member": "(10-10)", "note": "Its own record lists a doubt.", "r²SCAN+rVV10": 0.18, "HSE06-D3(BJ)": 0.19, "rev-vdW-DF2": 0.16, "RPBE": 0.16}, {"member": "(11-20)", "note": "Its own record lists a doubt. The program warned of one of its states in HSE06-D3(BJ).", "r²SCAN+rVV10": 0.65, "HSE06-D3(BJ)": 0.88, "rev-vdW-DF2": 0.22, "RPBE": 0.47}], "agreement": {"margin": 0.03, "all methods but RPBE": {"on_each_member's_sign": {"agree": 2, "disagree": 0}, "on_each_pair's_order": {"agree": 1, "disagree": 0}}, "all methods": {"on_each_member's_sign": {"agree": 2, "disagree": 0}, "on_each_pair's_order": {"agree": 1, "disagree": 0}}, "HSE06-D3(BJ) against r²SCAN+rVV10": {"on_each_member's_sign": {"agree": 2, "disagree": 0}, "on_each_pair's_order": {"agree": 1, "disagree": 0}, "mean_difference": 0.12, "mean_absolute_difference_as_percent_of_the_mean_size": 28.9, "mean_absolute_difference_in_changes_between_members_as_percent_of_their_mean_size": 46.8}, "rev-vdW-DF2 against r²SCAN+rVV10": {"on_each_member's_sign": {"agree": 2, "disagree": 0}, "on_each_pair's_order": {"agree": 1, "disagree": 0}, "mean_difference": -0.225, "mean_absolute_difference_as_percent_of_the_mean_size": 54.2, "mean_absolute_difference_in_changes_between_members_as_percent_of_their_mean_size": 87.2}, "RPBE against r²SCAN+rVV10": {"on_each_member's_sign": {"agree": 2, "disagree": 0}, "on_each_pair's_order": {"agree": 1, "disagree": 0}, "mean_difference": -0.1, "mean_absolute_difference_as_percent_of_the_mean_size": 24.1, "mean_absolute_difference_in_changes_between_members_as_percent_of_their_mean_size": 34.0}}}]}